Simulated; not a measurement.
{"series": "N on O's site in SnO2, at each charge, as a scatterer of heat", "what_changes": "the charge", "about": "These values are gathered from the members' own records, and the series may have further members that aren't given here. A pair of members is compared in the methods that have both. The methods disagree on it if two put it in opposite orders, each by more than any stated margin, and it's otherwise too close to tell if one is within that margin. Signs are counted likewise. A percentage is null where the mean size is within the margin. Agreement between methods doesn't show that they're right.", "quantities": [{"quantity": "the thermal resistivity that 1e20 defects per cm³ add at 300 K, in m K/kW", "methods_and_checks": ["Each value is from VASP's force constants in that method, our T-matrix for one defect, and phono3py's Boltzmann equation, with our own sum over the three lowest branches. HSE06 and PBEsol take part of their force constants from r²SCAN, so the three aren't independent. Scattering by free carriers is left out, and for dopants that give them the measured added resistivity is typically four times r²SCAN's. For other impurities r²SCAN's is typically off by a factor of 1.6, either way. Both missed our pass mark of 1.5. Defects nearly always lower the conductivity, so the tally of signs says little here."], "members": [{"member": "a charge of 0", "r²SCAN": 0.713, "HSE06": 0.63, "PBEsol": 1.16}, {"member": "a charge of −1", "r²SCAN": 1.21, "HSE06": 1.16, "PBEsol": 1.62}], "agreement": {"all methods": {"on_each_member's_sign": {"agree": 2, "disagree": 0}, "on_each_pair's_order": {"agree": 1, "disagree": 0}}, "HSE06 against r²SCAN": {"on_each_member's_sign": {"agree": 2, "disagree": 0}, "on_each_pair's_order": {"agree": 1, "disagree": 0}, "mean_difference": -0.0665, "mean_absolute_difference_as_percent_of_the_mean_size": 6.9, "mean_absolute_difference_in_changes_between_members_as_percent_of_their_mean_size": 6.6}, "PBEsol against r²SCAN": {"on_each_member's_sign": {"agree": 2, "disagree": 0}, "on_each_pair's_order": {"agree": 1, "disagree": 0}, "mean_difference": 0.429, "mean_absolute_difference_as_percent_of_the_mean_size": 44.6, "mean_absolute_difference_in_changes_between_members_as_percent_of_their_mean_size": 7.4}}}, {"quantity": "the fall in the conductivity, as a mean over directions, at 300 K with 1e20 defects per cm³, in per cent", "methods_and_checks": ["Each value is from VASP's force constants in that method, our T-matrix for one defect, and phono3py's Boltzmann equation, with our own sum over the three lowest branches. HSE06 and PBEsol take part of their force constants from r²SCAN, so the three aren't independent. Scattering by free carriers is left out, and for dopants that give them the measured added resistivity is typically four times r²SCAN's. For other impurities r²SCAN's is typically off by a factor of 1.6, either way. Both missed our pass mark of 1.5. Defects nearly always lower the conductivity, so the tally of signs says little here."], "members": [{"member": "a charge of 0", "r²SCAN": 3.3, "HSE06": 2.9, "PBEsol": 4.3}, {"member": "a charge of −1", "r²SCAN": 5.4, "HSE06": 5.3, "PBEsol": 5.9}], "agreement": {"margin": 1.0, "all methods": {"on_each_member's_sign": {"agree": 2, "disagree": 0}, "on_each_pair's_order": {"agree": 1, "disagree": 0}}, "HSE06 against r²SCAN": {"on_each_member's_sign": {"agree": 2, "disagree": 0}, "on_each_pair's_order": {"agree": 1, "disagree": 0}, "mean_difference": -0.25, "mean_absolute_difference_as_percent_of_the_mean_size": 5.7, "mean_absolute_difference_in_changes_between_members_as_percent_of_their_mean_size": 14.3}, "PBEsol against r²SCAN": {"on_each_member's_sign": {"agree": 2, "disagree": 0}, "on_each_pair's_order": {"agree": 1, "disagree": 0}, "mean_difference": 0.75, "mean_absolute_difference_as_percent_of_the_mean_size": 17.2, "mean_absolute_difference_in_changes_between_members_as_percent_of_their_mean_size": 23.8}}}, {"quantity": "the guest's mean stiffness against being moved alone, as a change in per cent from that of the atom that it replaces", "methods_and_checks": ["Each value is from VASP's force constants in that method, our T-matrix for one defect, and phono3py's Boltzmann equation, with our own sum over the three lowest branches. HSE06 and PBEsol take part of their force constants from r²SCAN, so the three aren't independent. Scattering by free carriers is left out, and for dopants that give them the measured added resistivity is typically four times r²SCAN's. For other impurities r²SCAN's is typically off by a factor of 1.6, either way. Both missed our pass mark of 1.5."], "members": [{"member": "a charge of 0", "r²SCAN": 6.0, "HSE06": 6.0, "PBEsol": 6.0}, {"member": "a charge of −1", "r²SCAN": 39.0, "HSE06": 42.0, "PBEsol": 40.0}], "agreement": {"margin": 2.0, "all methods": {"on_each_member's_sign": {"agree": 2, "disagree": 0}, "on_each_pair's_order": {"agree": 1, "disagree": 0}}, "HSE06 against r²SCAN": {"on_each_member's_sign": {"agree": 2, "disagree": 0}, "on_each_pair's_order": {"agree": 1, "disagree": 0}, "mean_difference": 1.5, "mean_absolute_difference_as_percent_of_the_mean_size": 6.7, "mean_absolute_difference_in_changes_between_members_as_percent_of_their_mean_size": 9.1}, "PBEsol against r²SCAN": {"on_each_member's_sign": {"agree": 2, "disagree": 0}, "on_each_pair's_order": {"agree": 1, "disagree": 0}, "mean_difference": 0.5, "mean_absolute_difference_as_percent_of_the_mean_size": 2.2, "mean_absolute_difference_in_changes_between_members_as_percent_of_their_mean_size": 3.0}}}]}